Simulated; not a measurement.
{"formula": "CuScOTe", "space_group": "P4/nmm", "property": "band gap", "method": {"name": "HSE06, without phonons or spin–orbit coupling, but for the values that name the coupling", "program": "dft", "known_error": "In our tests on 80 compounds of Cu or Ag, HSE06 missed the measured gap by 0.35 eV on average, and was usually too narrow."}, "notes": ["HSE06's band edges were sought on its k-mesh, at points where the ground state's bands lie at or near their edges, and where its own levels pointed to a narrower gap. So a place that symmetry doesn't fix is usually taken from those bands, and is only rough.", "The change that spin–orbit coupling makes to the gap is from HSE06 made self-consistent with it.", "Coordinates of k are in the reciprocal axes of the conventional cell."], "values": {"band_gap_eV": 1.25, "gap_type": "indirect", "valence_top_at": "near k = (0.32, 0, 0)", "conduction_bottom_at": "near k = (0.45, 0.45, 0.02)", "least_direct_gap_eV": 1.9, "least_direct_gap_at": "Γ", "band_gap_with_spin_orbit_eV": 1.2, "least_direct_gap_with_spin_orbit_eV": 1.66}, "structure": {"origin_choice": 2, "cell": {"a": 3.794, "c": 9.343}, "sites": [["Cu", "2a", 0.75, 0.25, 0], ["Sc", "2c", 0.25, 0.25, 0.3984], ["O", "2b", 0.75, 0.25, 0.5], ["Te", "2c", 0.25, 0.25, 0.802]], "relaxed_in": "r²SCAN", "starting_structure": "a calculated one from the Open Quantum Materials Database"}, "ground_state": {"method": "r²SCAN", "program": "dft", "energy_above_hull_meV_per_atom": 100, "band_gap_eV": 0.76, "band_gap_with_spin_orbit_eV": 0.69, "magnetic_order": "none"}, "run_times": {"this_property": ["HSE06 single point with band energies, 2 runs (8 atoms): 11 s (36 k-points, bands at 2 k-points) and 22 s (147 k-points, bands at 9 k-points) on 16 vCPUs (AMD EPYC).", "HSE06 single point (8 atoms, 147 k-points): 15 s on 16 vCPUs (AMD EPYC).", "HSE06+SOC single point with band energies (8 atoms, 36 k-points, bands at 2 k-points): 33 s on 16 vCPUs (AMD EPYC).", "Together these used 22 vCPU-minutes."]}}